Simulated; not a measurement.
{"formula": "Cu2MgSiS4", "space_group": "I-42m", "property": "point defect", "of": {"defect": "Mn on Mg's site"}, "method": {"name": "DD-RSH-CAM supercell at one k-point, with the atoms held where r²SCAN left them after a search in PBEsol, and corrected for its size", "program": "VASP 6.6.1, with our DFT code for the band gap and the permittivities, and pydefect 0.10.1 for the correction", "known_error": "Only four levels of V to Ni in semiconductors were checked, which were 0.5 eV from measured ones on average and up to 1.2."}, "notes": ["Only the nearest neighbours are listed, so longer bonds may be left out.", "The remaining notes are on the crystal's structure and ground state.", "r²SCAN puts Cu's and Ag's filled d levels too high, so such a compound's gap is typically 0.6 to 1.1 eV too narrow, and can close."], "caution": "Some of these results are doubtful; see the notes after them.", "structure": {"cell": {"a": 5.391, "c": 10.228}, "sites": [["Cu", "4d", 0, 0.5, 0.25], ["Mg", "2a", 0, 0, 0], ["Si", "2b", 0, 0, 0.5], ["S", "8i", 0.2249, 0.2249, 0.3742]], "relaxed_in": "r²SCAN", "starting_structure": "a calculated one from the Open Quantum Materials Database"}, "values": {"host_band_gap_eV": 3.74, "stable_charges": null, "transition_levels": [{"charges": "+3/0", "above_valence_band_eV": null, "below_conduction_band_eV": null}]}, "ground_state": {"method": "r²SCAN", "program": "our DFT code", "energy_above_hull_meV_per_atom": 3, "magnetic_order": "none"}, "notes_on_the_results": {"notes": ["Charges from +3 to −3 were calculated, in a supercell of 48 atoms whose images lie 9.9 Å apart. There, at one mean-value k-point, away from Γ, VASP relaxed 35 defect structures with PBEsol, and then, with r²SCAN, the best at each charge that the defect held. A relaxation stops, often at its first step in the second functional, once it is predicted to gain under 4 meV more in the first or 8 meV in the second, and that gain is counted. One that runs out of steps may have up to 50 meV left. The size correction (after Kumagai and Oba) uses a static permittivity of 8.2.", "VASP then ran DD-RSH-CAM on seven of the defect's structures and on the perfect cell, with the atoms held. Those are the states that were stable in r²SCAN or might become so, with any other spin that lay lowest in PBEsol but that neither of the two could hold, and the hybrid hasn't tested any other charge. The valence-band top is the perfect cell's highest level, moved by r²SCAN's step from its k-point to the true top, and the gap of 3.7 eV is DD-RSH-CAM's by our DFT code. DD-RSH-CAM's share of exact exchange falls from 100% at short range to 16% at long range, which is the inverse of the crystal's electronic permittivity, and is half way between at 0.4 Å. In our tests DD-RSH-CAM gives Cu₂O its measured gap, but makes those of CuCl, CuBr and CuI 0.5 to 0.8 eV too wide.", "As the Fermi level rises through the gap, the defect's charge seems to go from +3 to 0. (+3/0) isn't settled: at a charge of +2, a further electron may well be held like the one before it, but this method can't show by how much. Whatever that state's energy, the charges +3 and +1 cross 0.73 eV above the valence-band top and 3.02 eV below the conduction-band bottom. The charge of 0 may not be stable at all, since the state at a charge of +2 may lie lower. No negative state was found to be stable in the gap (though the crossing (0/−1) lies only 0.32 eV inside the conduction band).", "Counting from the valence-band top, the study from r²SCAN's energies, in HSE06's gap of 3.0 eV, has (0/−1) at 2.94 eV. That puts (0/−1) 0.03 eV below HSE06's conduction-band bottom.", "At a charge of +3, with four unpaired electrons and 61% of the atoms' spin on one Mn, it has 4 S at 2.34 Å, where Mg had 4 S at 2.46 Å. At a charge of 0, with five unpaired electrons and 99% of the atoms' spin on one Mn, it has 4 S at 2.45 Å, where Mg had 4 S at 2.46 Å.", "At a charge of +3, DD-RSH-CAM leaves a force of 1.5 eV/Å, net of any in the perfect cell, on an atom, so that state might gain up to some tenths of an eV by relaxing.", "Where Mn has a partly filled d or f shell, its levels are less sure, since its structures and spins come from semilocal functionals, and a hybrid too can misplace such a shell. At a charge of +3 the host's own atoms have taken moments in the hybrid, which the runs without spin lack. That can make it far too stable, so these levels and energies can't be trusted.", "These further numbers aren't settled. By DD-RSH-CAM's own states, at +3, +1, 0, −1 and −2, (+3/0) lies 0.61 eV above the valence-band top."]}, "run_times": {"this_property": ["Our DFT code, r²SCAN DFPT permittivity and Born charges with their ground state (8 atoms, 5×5×5 k-mesh, further k-points of its own for the field's response): 10 s on 16 vCPUs (AMD EPYC).", "Our DFT code, RPA@r²SCAN dielectric matrix at one q-point with its ground state (8 atoms, 4 k-points, 1,334 empty bands, 150 eV screening cutoff): 20 s on 16 vCPUs (Intel Xeon).", "Our DFT code, DD-RSH-CAM single point (8 atoms, 75 k-points): 15 s on 16 vCPUs (Intel Xeon).", "Our DFT code, DD-RSH-CAM's screened stand-in single point with band energies (8 atoms, 75 k-points, bands at 4 k-points): 39 s on 16 vCPUs (AMD EPYC).", "Our DFT code, r²SCAN single point (8 atoms, 75 k-points): 7 s on 4 vCPUs (Intel Xeon).", "Our DFT code, HSE06 single point with band energies (8 atoms, 75 k-points, bands at 4 k-points): 22 s on 16 vCPUs (Intel Xeon).", "Our DFT code, r²SCAN single point with band energies (8 atoms, 147 k-points, bands at 4 k-points): 7 s on 4 vCPUs (Intel Xeon).", "Our DFT code, r²SCAN DFPT Γ-point phonons, permittivity and Born charges with their ground state (8 atoms, 5×5×5 k-mesh, further k-points of its own for the field's response): 21 s on 16 vCPUs (AMD EPYC).", "pydefect, finite-size charge corrections, 46 runs: 1 to 3 s each on 4 vCPUs, summing to 1.7 min.", "Its runs, timed or not, include those on the perfect crystal, and the semilocal search for the defect's structures."]}}